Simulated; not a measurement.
{"material": "amorphous Al₈₀Si₁₂B₈ oxynitride with 27% N", "family": "silicate glasses and oxynitrides", "design": {"base": "Al", "second": "Si", "second_percent": 12, "third": "B", "third_percent": 8, "fourth": null, "fourth_percent": 0, "nitrogen": 27}, "nominal_atomic_percent": {"Al": 33.69, "B": 3.37, "N": 15.63, "O": 42.26, "Si": 5.05}, "method": "One cell of this glass, which learned potentials quenched from the melt and DFT then relaxed. One cell's values scatter about the glass's. Springs kept the hot anions from pairing. So fast a quench leaves more disorder than a real glass has, and the composition may really crystallise or unmix. VASP then calculated the cells in r²SCAN+rVV10 at one k-point, without spin. A cell counts as relaxed if no force is over 0.15 eV/Å. A learned potential proposes how the ions follow a strain or a field, and directions in which it slides are pinned. That can leave one cell's modulus a fifth too high. The moduli are Voigt's averages, an upper bound. Neighbours are counted within 1.32 times the cation's usual distance to its three nearest anions, and their means are over the cations. The mean bond length averages each kind of bond's median. The formation energy is from the elements' crystals and molecules, whose runs had their own cutoff and k-meshes, with no correction. The electrons' responses are plain r²SCAN's. The spectrum is of independent electrons on a finer mesh, with the empty bands raised by HSE06's shift. Tauc's line is fitted where α is 30,000 to 200,000 per cm, and no gap is given where it ends well below the cells' lowest transitions. The index is at 633 nm, from ε∞ in a finite field, with that spectrum's dispersion.", "check_against_measurements": {"summary": "Against measurements on dense films and bulk glasses of oxides and oxynitrides, this method's mean error, and its root-mean-square error in a change, were: density 1% low and 5% (45 cases); Young's modulus 18% low and 21% (29 cases); index 1% high and 3% (34 cases); dielectric constant κ 3% low and 37% (76 cases); Tauc gap 13% low and 23% (31 cases, and 1 with no value). Over amorphous materials of all sorts, they were 1% high and 2% for 50 bond lengths, and 1% high and 13% for 53 coordination numbers. No formation energy or thermal conductivity was compared.", "properties": {"density": {"bar": "met", "least_change_taken_as_resolved": "12%"}, "Young's modulus": {"bar": "missed, with an error in a change of 21% (23% among films), against a bar of 11% and 64% for predicting no change", "least_change_taken_as_resolved": "26%"}, "refractive index": {"bar": "missed, with an error in a change of 4.1% among films, against a bar of 3.5% and 19% for predicting no change", "least_change_taken_as_resolved": "7%"}, "dielectric constant κ": {"bar": "missed, with an error in a change of 37% (45% among films), against a bar of 15% and 90% for predicting no change", "least_change_taken_as_resolved": "45%"}, "Tauc gap": {"bar": "missed, with an error in a change of 23%, against a bar of 9% and 39% for predicting no change", "least_change_taken_as_resolved": "26%"}, "mean bond length": {"bar": "missed, with an error in a change of 2.7% among films, against a bar of 2% and 22% for predicting no change", "least_change_taken_as_resolved": "4%"}, "mean coordination number": {"bar": "missed, with an error in a change of 13% (15% among films), against a bar of 10% and 69% for predicting no change", "least_change_taken_as_resolved": "17%"}}}, "caution": "Some of these results are doubtful; see the notes after them.", "atoms_in_the_cell": {"Al": 35, "B": 3, "N": 16, "O": 43, "Si": 5}, "density_g_per_cm3": 3.189, "youngs_modulus_gpa": 169.996, "mean_coordination": 4.395, "mean_bond_length_angstrom": 1.801, "formation_energy_ev_per_atom": -2.61, "static_dielectric_constant": 9.656, "refractive_index": 1.797, "tauc_gap_ev": 5.119, "bulk_modulus_gpa": 131.493, "shear_modulus_gpa": 66.17, "electronic_dielectric_constant": 3.162, "hse06_gap_between_levels_at_gamma_ev": 4.103, "failures": [], "structure_from_the_learned_potential": {"cubic_cell_side_angstrom": 10.186, "positions_angstrom": {"Al": [[5.591, 8.292, 7.838], [8.298, 1.632, 5.191], [1.373, 9.756, 9.39], [5.88, 8.329, 5.226], [0.791, 5.411, 5.845], [8.469, 6.729, 1.738], [5.949, 0.78, 3.753], [3.873, 4.824, 3.886], [4.672, 9.943, 9.592], [9.936, 3.704, 7.755], [6.955, 1.192, 1.007], [0.343, 7.945, 7.479], [5.712, 3.414, 5.264], [3.164, 7.803, 4.013], [6.826, 5.808, 3.565], [2.996, 9.847, 6.77], [8.462, 9.388, 6.417], [1.722, 5.947, 2.748], [9.146, 1.167, 8.468], [3.466, 0.844, 1.481], [0.981, 2.282, 5.686], [3.614, 2.779, 6.831], [4.972, 7.412, 2.035], [3.36, 6.424, 6.547], [9.585, 4.161, 3.535], [0.804, 1.823, 2.446], [0.837, 8.923, 2.247], [1.794, 2.362, 9.68], [6.87, 2.781, 7.642], [8.115, 6.431, 6.36], [5.727, 5.251, 8.022], [10.152, 4.44, 0.618], [2.583, 4.702, 8.739], [2.904, 0.555, 4.103], [7.997, 9.205, 9.422]], "B": [[3.005, 3.44, 1.709], [6.081, 0.945, 6.356], [3.997, 7.056, 9.746]], "N": [[8.762, 10.106, 4.717], [8.429, 3.051, 8.692], [7.108, 0.117, 2.465], [2.252, 2.275, 1.317], [5.335, 2.122, 6.797], [5.126, 1.305, 0.365], [2.736, 6.404, 9.599], [7.517, 1.112, 6.84], [3.346, 2.906, 8.8], [5.611, 10.176, 5.371], [0.915, 3.966, 9.274], [9.305, 9.426, 8.12], [8.427, 5.162, 0.27], [5.988, 3.82, 9.215], [0.019, 6.73, 8.865], [0.588, 6.014, 1.317]], "O": [[8.211, 7.671, 0.127], [3.609, 6.373, 2.516], [1.631, 6.688, 6.745], [4.883, 8.216, 3.637], [1.058, 8.497, 0.456], [6.985, 8.411, 6.762], [9.377, 5.053, 6.559], [6.548, 4.409, 6.576], [4.14, 3.792, 1.024], [8.133, 0.652, 9.994], [4.309, 9.58, 7.901], [1.564, 7.672, 3.27], [2.952, 0.08, 10.058], [6.989, 6.801, 4.974], [3.912, 5.017, 7.459], [9.166, 8.269, 2.544], [2.571, 1.352, 6.328], [10.076, 1.985, 7.053], [4.321, 8.069, 0.494], [3.908, 3.538, 5.174], [0.587, 1.122, 9.465], [9.375, 7.666, 6.157], [4.3, 1.157, 3.124], [3.182, 6.16, 4.841], [10.014, 0.321, 2.315], [8.435, 5.385, 3.084], [2.373, 9.954, 2.505], [5.615, 4.647, 3.859], [1.502, 3.866, 6.489], [4.703, 7.523, 6.428], [9.525, 2.851, 4.707], [1.547, 1.722, 4.074], [2.822, 9.236, 5.106], [0.694, 5.232, 4.109], [6.602, 6.77, 2.1], [7.347, 2.883, 1.172], [5.086, 6.777, 8.883], [10.067, 3.317, 2.045], [7.494, 6.217, 8.095], [6.254, 9.146, 9.259], [2.601, 4.192, 2.785], [6.81, 2.306, 4.355], [1.737, 9.095, 7.783]], "Si": [[8.608, 6.415, 9.305], [8.614, 9.786, 3.073], [4.695, 2.885, 9.903], [1.142, 6.872, 10.149], [7.561, 3.735, 10.022]]}}, "structure_relaxed_by_dft": {"cubic_cell_side_angstrom": 10.186, "positions_angstrom": {"Al": [[5.594, 8.283, 7.84], [8.313, 1.634, 5.197], [1.371, 9.754, 9.388], [5.878, 8.327, 5.225], [0.781, 5.414, 5.843], [8.479, 6.728, 1.74], [5.953, 0.789, 3.752], [3.865, 4.815, 3.897], [4.676, 9.955, 9.571], [9.948, 3.697, 7.748], [6.962, 1.195, 1.007], [0.344, 7.947, 7.474], [5.704, 3.413, 5.269], [3.157, 7.804, 4.013], [6.821, 5.8, 3.556], [2.984, 9.845, 6.771], [8.464, 9.385, 6.421], [1.716, 5.952, 2.755], [9.146, 1.169, 8.466], [3.469, 0.834, 1.465], [0.996, 2.274, 5.695], [3.61, 2.778, 6.847], [4.966, 7.405, 2.036], [3.355, 6.424, 6.544], [9.585, 4.163, 3.54], [0.808, 1.831, 2.46], [0.838, 8.921, 2.247], [1.792, 2.358, 9.681], [6.879, 2.781, 7.637], [8.11, 6.428, 6.352], [5.722, 5.257, 8.018], [10.15, 4.436, 0.618], [2.578, 4.705, 8.737], [2.916, 0.536, 4.076], [8.002, 9.206, 9.424]], "B": [[3.004, 3.436, 1.719], [6.076, 0.943, 6.354], [3.989, 7.057, 9.749]], "N": [[8.79, 10.107, 4.725], [8.433, 3.051, 8.69], [7.115, 0.123, 2.473], [2.253, 2.272, 1.32], [5.336, 2.122, 6.808], [5.133, 1.309, 0.356], [2.729, 6.409, 9.594], [7.521, 1.107, 6.836], [3.349, 2.915, 8.808], [5.6, 10.179, 5.363], [0.913, 3.964, 9.277], [9.307, 9.425, 8.121], [8.425, 5.166, 0.267], [5.99, 3.826, 9.216], [0.021, 6.733, 8.863], [0.576, 6.019, 1.321]], "O": [[8.214, 7.675, 0.128], [3.603, 6.366, 2.511], [1.627, 6.686, 6.743], [4.879, 8.21, 3.64], [1.061, 8.501, 0.459], [6.978, 8.419, 6.752], [9.366, 5.047, 6.553], [6.54, 4.414, 6.575], [4.147, 3.792, 1.039], [8.132, 0.657, 9.993], [4.311, 9.569, 7.885], [1.561, 7.675, 3.273], [2.955, 0.091, 10.037], [6.988, 6.802, 4.963], [3.91, 5.019, 7.462], [9.17, 8.271, 2.542], [2.559, 1.357, 6.373], [10.069, 1.981, 7.045], [4.32, 8.069, 0.502], [3.899, 3.533, 5.188], [0.585, 1.121, 9.462], [9.369, 7.666, 6.159], [4.311, 1.146, 3.101], [3.176, 6.159, 4.838], [10.021, 0.327, 2.318], [8.431, 5.376, 3.08], [2.378, 9.947, 2.489], [5.609, 4.638, 3.86], [1.484, 3.872, 6.497], [4.706, 7.512, 6.426], [9.538, 2.847, 4.7], [1.563, 1.707, 4.085], [2.821, 9.242, 5.102], [0.685, 5.242, 4.109], [6.6, 6.769, 2.096], [7.357, 2.886, 1.171], [5.085, 6.778, 8.88], [10.075, 3.323, 2.049], [7.492, 6.227, 8.09], [6.258, 9.156, 9.25], [2.59, 4.187, 2.798], [6.81, 2.302, 4.376], [1.734, 9.087, 7.784]], "Si": [[8.612, 6.418, 9.3], [8.622, 9.791, 3.08], [4.698, 2.89, 9.908], [1.138, 6.874, 10.152], [7.561, 3.74, 10.017]]}}, "notes_on_the_results": {"known_limit": "Over the 6 cells of amorphous Al₈₀Si₁₂B₈ oxynitride with 27% N, 2 of the 20 B atoms have only two neighbours. The learned potential's fast quench often leaves such atoms, so boron's coordination here, and the properties that depend on it, needn't be a real glass's."}, "run_times": ["melt and quench on the learned potential PET-MAD-S 1.6 (with VASP's single points, to correct its pressure), 6 runs (100 to 102 atoms): 3,529 to 7,956 s each on 4 vCPUs (AMD EPYC, Intel Xeon).", "r²SCAN+rVV10 relaxation in VASP, 6 runs (100 to 102 atoms): 218 to 386 s each on 16 vCPUs (AMD EPYC).", "r²SCAN response to a field in VASP, 4 runs (100 to 102 atoms): 355 to 821 s each on 16 vCPUs (AMD EPYC, Intel Xeon).", "r²SCAN+rVV10 force constants in VASP, 4 runs (100 to 102 atoms): 462 to 1,115 s each on 16 vCPUs (AMD EPYC).", "r²SCAN+rVV10 elastic constants in VASP, 6 runs (100 to 102 atoms): 503 to 954 s each on 16 vCPUs (AMD EPYC, Intel Xeon).", "HSE06 levels in VASP, 4 runs (100 to 102 atoms): 113 to 123 s each on 16 vCPUs (AMD EPYC).", "r²SCAN optical spectrum in VASP, 4 runs (100 to 102 atoms): 408 to 582 s each on 16 vCPUs (AMD EPYC)."]}